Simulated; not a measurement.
{"formula": "Ni5PdPt4", "space_group": "P4/mmm", "property": "magnetic ground state among collinear orders", "method": {"name": "r²SCAN", "program": "dft", "known_error": "On metals of V to Ni other than oxides and halides in our tests, it told rightly whether a magnet has a net moment or is an antiferromagnet in 82 of 96, made strong magnets' net moments 14% too large on average, and gave moments to 13 of 22 that have no magnetic order. Its competing phases and elements may have used any of our builds. Put on one zero, their energies agreed within 0.13 meV per atom in nine of ten, but about one magnetic run in fifty ended in another state."}, "notes": ["The moments are spins alone, and a site's is that within a sphere whose radius is about 0.4 of its atom's shortest bond.", "A label such as Ni1 counts that element's sites, in the structure's order.", "The values with spin–orbit coupling rest on a further run, with no atom moved and the spins started along c. All the others leave it out.", "Moments that are too large can reverse the polarisation's sign, as they do in iron.", "In our tests r²SCAN made most magnetic metals' net moments too large, a few by over half. A weak moment can be several times too large, and even a large one may not be real."], "caution": "Some of these results are doubtful; see the notes after them.", "structure": {"cell": {"a": 2.709, "c": 17.818}, "sites": [["Ni", "1a", 0, 0, 0], ["Ni", "2g", 0, 0, 0.2005], ["Ni", "2g", 0, 0, 0.4001], ["Pd", "1d", 0.5, 0.5, 0.5], ["Pt", "2h", 0.5, 0.5, 0.1002], ["Pt", "2h", 0.5, 0.5, 0.301]], "relaxed_in": "r²SCAN", "starting_structure": "a calculated one from the Alexandria database"}, "values": {"magnetic_order": "ferromagnetic", "kind_of_order_is_decided_in_this_method": true, "net_moment_μB_per_formula_unit": 6.3, "magnetisation_T": 0.56, "site_moments_μB": {"Ni1": 0.97, "Ni2": 0.95, "Ni3": 0.95, "Pd": 0.35, "Pt1": 0.39, "Pt2": 0.4}, "spin_polarisation_at_fermi_level_percent": -65, "with_spin_orbit": {"sizes_of_spin_moments_μB": {"Ni": 0.93, "Pd": 0.35, "Pt": 0.38}, "net_spin_moment_μB_per_formula_unit": 6.08}, "without_it_on_the_same_k_points": {"sizes_of_spin_moments_μB": {"Ni": 0.95, "Pd": 0.36, "Pt": 0.39}, "net_spin_moment_μB_per_formula_unit": 6.22}, "list_of_orders": [{"order": "parallel spins", "energy_meV_per_magnetic_atom": 0}, {"order": "spins opposed in none of the Ni1–Ni1 pairs at 2.71 Å, none of the Ni2–Ni3 pairs at 3.56 Å and all of the Ni1–Ni2 pairs at 3.58 Å (0.4 μB on only half of the Pt)", "energy_meV_per_magnetic_atom": 23}, {"order": "spins opposed in none of the Ni1–Ni1 pairs at 2.71 Å, all of the Ni2–Ni3 pairs at 3.56 Å and none of the Ni1–Ni2 pairs at 3.58 Å (0.4 μB on only half of the Pt)", "energy_meV_per_magnetic_atom": 28}]}, "ground_state": {"method": "r²SCAN", "program": "dft", "energy_above_hull_meV_per_atom": 13}, "notes_on_the_results": {"notes": ["By their coarse meshes of k-points, the list's energies can be several meV off.", "The polarisation is averaged over about 0.1 eV, and is negative since it favours the minority spin.", "This is the lowest state found from 49 collinear starts. The list's distances and energies, per Ni, are from rougher runs with fewer k-points, on the structure relaxed from parallel spins. With the two compared states relaxed and with the full k-points, the best other state lies 23 meV per Ni higher. The list leaves out further states, from +49 up."]}}